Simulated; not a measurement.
{"material": "Hf0.5Zr0.5O2 with Er on 18.8% of the cation sites and compensating vacancies on 4.69% of the O sites, stress-free", "wanted": "its permittivity, stiffness and piezoelectric constants", "series": ["Hf0.5Zr0.5O2 with 6 X on cation sites and 3 anion vacancies, in a cell of 32 formula units, stress-free: the element X changes", "Hf0.5Zr0.5O2 with 2n Er on cation sites and n anion vacancies, in a cell of 32 formula units, stress-free: the number n changes", "Fluorite oxides with 6 Er on cation sites and 3 anion vacancies, in a cell of 32 formula units, stress-free: the host changes"], "method": "Plane-wave PAW DFT in our DFT code, at 0 K, in a neutral periodic cell of 32 formula units, Hf13Zr13Er6O61, with a smooth cutoff centred at 570 eV (510 in HSE06). Structures were searched with the learned potential PET-MAD, and relaxed on the forces of r²SCAN+rVV10. The cations are in one fixed quasi-random arrangement. Vacancies and guest anions are on the lowest sites that a search of each stress-free phase found. The search for the tetragonal phase leans against forms in which Hf and Zr lose their eighth bond, so such a form can lie lower. The cell's edges are relaxed and its angles held, but for the monoclinic one. The 4f shell of Er is held in the core. Values in r²SCAN, PBEsol, LDA and HSE06 are each relaxed again in that functional, on its own lattice. Gaps are between the last filled and the first empty level on four k-points that include Γ, after a search for lower electronic states. Optical permittivities and Born charges are by perturbation theory, on k-points that our DFT code refines. The ions' harmonic response, the stiffness and the Berry phases are by finite differences on the k-point (¼, ¼, ¼), and in HSE06 on those four points.", "definitions": "Permittivities are relative and at fixed strain, stiffnesses are at fixed field, and piezoelectric constants are the proper ones. All are those of one domain, with no part from moving walls, hopping defects or a change of phase. Axes 1, 2 and 3 are x, y and z, which lie along or near each cell's a, b and c. In the polar phase a is the long axis, and c points along the polarisation as counted from the fluorite structure. The tetragonal phase has a cell like the fluorite's, and its fourfold axis is that of its largest shift, which is usually a. d33f is along c, with the plane across it clamped. A mean is a third of the trace. The effective polar frequency is that at which one vibration with all the Born charges' strength would give the ions' part of the permittivity. The shifts are means along axis 3, for a field or a strain along it, and linearity is tested only there. Coordinations are Hoppe's effective ones.", "known_errors": ["Mean errors of r²SCAN+rVV10 against measurements at room temperature, with marks that were set beforehand: monoclinic and polar fluorites' static permittivity, 17% on 4 values (mark 25%); bulk yttria-stabilised zirconia's static permittivity, 21% on 4 values (mark 20%) and 44% on 1 change with doping, which misses; doped tetragonal and cubic films' static permittivity, 41% on 6 values (mark 25%), which misses; yttria-stabilised zirconia's optical permittivity, 9% on 1 value (mark 10%).", "For HfO2 and its alloys alone, the sizes were off by these amounts: static permittivity −31 to +145% (8 values).", "For ZrO2 and its alloys alone, the sizes were off by these amounts: static permittivity −11 to +27% (6 values); optical permittivity +9% (1 value).", "Laboratories differ by up to about half on these permittivities. Stiffnesses, piezoelectric constants, strained films and uncompensated vacancies weren't checked against measurements.", "Against denser k-meshes, in one or two doped cells, the semilocal permittivities, stiffnesses and e33 moved by 0.2% at most, and the shears' e by under 2%, but the one k-point splits tetragonal HfO2's two equal principal values by up to 6%.", "In 16 polar cells VASP, along our DFT code's patterns of shifts, differed on average by 2.9% in the ions' part of ε33, 3.7% in e33 and 0.6% in C33.", "In 3 doped hafnias, the standard deviation between two or three quasi-random arrangements was 0 to 2% in the monoclinic phase's mean static permittivity, 1 to 5% in the polar one's, 18 to 39% in the tetragonal one's and 7 to 43% in e33.", "In 5 doped zirconias, the standard deviation between two or three quasi-random arrangements was 0 to 1% in the monoclinic phase's mean static permittivity, 1 to 10% in the polar one's, 2 to 7% in the tetragonal one's and 3 to 32% in e33."], "doubts": ["Some of these results are doubtful; see the notes after them."], "phases": {"polar orthorhombic (Pca2₁)": {"mean_static_permittivity": {"r²SCAN+rVV10": 25.4, "r²SCAN": 25.6, "PBEsol": 26.6, "LDA": 31.3, "HSE06": 24.9}, "static_permittivity_11_22_33": {"r²SCAN+rVV10": [20.7, 23.8, 31.6], "r²SCAN": [21.3, 24.6, 30.9], "PBEsol": [22.1, 25.5, 32.1], "LDA": [21.4, 25.2, 47.4], "HSE06": [20.8, 23.8, 30.0]}, "mean_optical_permittivity": {"r²SCAN+rVV10": 4.68, "r²SCAN": 4.66, "PBEsol": 5.08, "LDA": 5.09, "HSE06": 4.36}, "e33_C_per_m2": {"r²SCAN+rVV10": -0.61, "r²SCAN": -0.54, "PBEsol": -0.53, "LDA": 0.25, "HSE06": -0.49}, "e31_C_per_m2": {"r²SCAN+rVV10": 0.19, "r²SCAN": -0.24, "PBEsol": 0.19, "LDA": 3.29, "HSE06": -0.28}, "e32_C_per_m2": {"r²SCAN+rVV10": -0.78, "r²SCAN": -0.78, "PBEsol": -0.68, "LDA": -0.11, "HSE06": -0.72}, "e15_C_per_m2": {"r²SCAN+rVV10": 0.11, "r²SCAN": 0.07, "PBEsol": 0.11, "LDA": 0.2, "HSE06": 0.07}, "e24_C_per_m2": {"r²SCAN+rVV10": 0.73, "r²SCAN": 0.69, "PBEsol": 0.76, "LDA": 0.99, "HSE06": 0.65}, "d33_pm_per_V": {"r²SCAN+rVV10": -1.4, "r²SCAN": -0.9, "PBEsol": -1.3, "LDA": -1.4, "HSE06": -0.8}, "d31_pm_per_V": {"r²SCAN+rVV10": 1.9, "r²SCAN": 0.3, "PBEsol": 1.9, "LDA": 13.9, "HSE06": 0.0}, "d32_pm_per_V": {"r²SCAN+rVV10": -2.2, "r²SCAN": -1.8, "PBEsol": -2.1, "LDA": -4.8, "HSE06": -1.6}, "d15_pm_per_V": {"r²SCAN+rVV10": 1.7, "r²SCAN": 1.3, "PBEsol": 1.8, "LDA": 2.8, "HSE06": 1.3}, "d24_pm_per_V": {"r²SCAN+rVV10": 10.4, "r²SCAN": 10.0, "PBEsol": 11.5, "LDA": 15.3, "HSE06": 9.3}, "d33f_pm_per_V": {"r²SCAN+rVV10": -1.65, "r²SCAN": -1.47, "PBEsol": -1.5, "LDA": 0.62, "HSE06": -1.32}, "C11_C22_C33_GPa": {"r²SCAN+rVV10": [346, 386, 373], "r²SCAN": [336, 380, 370], "PBEsol": [332, 370, 358], "LDA": [305, 397, 376], "HSE06": [332, 385, 374]}, "C23_C13_C12_GPa": {"r²SCAN+rVV10": [129, 108, 140], "r²SCAN": [125, 102, 132], "PBEsol": [126, 106, 136], "LDA": [136, 103, 141], "HSE06": [124, 96, 127]}, "C44_C55_C66_GPa": {"r²SCAN+rVV10": [71, 65, 88], "r²SCAN": [70, 62, 86], "PBEsol": [66, 62, 84], "LDA": [67, 66, 86], "HSE06": [70, 60, 85]}, "Hill_bulk_and_shear_moduli_GPa": {"r²SCAN+rVV10": [206, 90], "r²SCAN": [200, 88], "PBEsol": [199, 85], "LDA": [202, 87], "HSE06": [197, 88]}, "gap_eV": {"r²SCAN+rVV10": 4.28, "r²SCAN": 4.31, "PBEsol": 3.78, "LDA": 3.78, "HSE06": 5.38}, "lattice_constants_A": {"r²SCAN+rVV10": [5.236, 5.117, 5.121], "r²SCAN": [5.253, 5.128, 5.136], "PBEsol": [5.227, 5.11, 5.114], "LDA": [5.174, 5.072, 5.071], "HSE06": [5.246, 5.124, 5.132]}, "what_explains_them_in_r²SCAN+rVV10": {"volume_per_cation_site_A3": 34.3, "density_g_per_cm3": 8.3, "by_element": {"Er": {"coordination": 6.6, "bond_A": 2.266, "bader_charge_e": 2.21, "mean_born_charge_e": 3.9, "shift_against_O_pm_per_MV_per_cm": 1.38, "shift_against_O_pm_per_percent_of_strain": -0.99}, "Hf": {"coordination": 6.4, "bond_A": 2.122, "bader_charge_e": 2.71, "mean_born_charge_e": 5.12, "shift_against_O_pm_per_MV_per_cm": 1.25, "shift_against_O_pm_per_percent_of_strain": -0.63}, "Zr": {"coordination": 6.5, "bond_A": 2.142, "bader_charge_e": 2.68, "mean_born_charge_e": 5.26, "shift_against_O_pm_per_MV_per_cm": 1.24, "shift_against_O_pm_per_percent_of_strain": -0.35}, "O": {"coordination": 3.4, "bond_A": 2.15, "bader_charge_e": -1.37, "mean_born_charge_e": -2.6}}, "largest_shear_stress_that_the_held_shape_leaves_GPa": 0.8, "anions'_mean_polar_shift_A": 0.204, "vacancies'_and_guest_anions'_sites": [{"what": "anion vacancy", "bonded_sites": ["Er", "Hf", "Hf"], "nearest_dopant_A": 2.2, "nearest_vacancy_A": 4.8}, {"what": "anion vacancy", "bonded_sites": ["Hf", "Hf", "Zr"], "nearest_dopant_A": 3.5, "nearest_vacancy_A": 3.0}, {"what": "anion vacancy", "bonded_sites": ["Er", "Er", "Hf"], "nearest_dopant_A": 2.0, "nearest_vacancy_A": 3.0}], "effective_polar_frequency_per_cm": 272, "ions'_part_of_the_permittivity_33": {"linear": 26.9, "between fields of ±1 MV/cm": 27.5}, "with_the_ions_clamped": {"e33_C_per_m2": 0.44, "C33_GPa": 423}, "ions'_part_of_e33_C_per_m2": {"linear": -1.05, "between strains of ±0.5%": -1.05}}}, "tetragonal (P4₂/nmc)": {"mean_static_permittivity": {"r²SCAN+rVV10": 28.9, "r²SCAN": 30.9, "PBEsol": 31.2, "LDA": 27.7, "HSE06": 29.2}, "static_permittivity's_principal_values": {"r²SCAN+rVV10": [25.9, 26.3, 34.4], "r²SCAN": [26.8, 27.0, 38.9], "PBEsol": [27.5, 28.3, 37.8], "LDA": [25.2, 27.1, 30.8], "HSE06": [25.3, 26.1, 36.1]}, "mean_optical_permittivity": {"r²SCAN+rVV10": 4.74, "r²SCAN": 4.72, "PBEsol": 5.15, "LDA": 5.17, "HSE06": 4.41}, "Hill_bulk_and_shear_moduli_GPa": {"r²SCAN+rVV10": [208, 90]}, "gap_eV": {"r²SCAN+rVV10": 4.39, "r²SCAN": 4.4, "PBEsol": 3.88, "LDA": 3.87, "HSE06": 5.6}, "lattice_constants_A": {"r²SCAN+rVV10": [5.13, 5.12, 5.131], "r²SCAN": [5.145, 5.134, 5.145], "PBEsol": [5.122, 5.112, 5.121], "LDA": [5.075, 5.067, 5.075], "HSE06": [5.139, 5.128, 5.138]}, "share_of_Hf_and_Zr_with_eight_bonds_of_those_that_vacancies_allow": {"r²SCAN+rVV10": 0.62, "r²SCAN": 0.55, "PBEsol": 0.62, "LDA": 0.62, "HSE06": 0.55}, "note": "In r²SCAN+rVV10 it's nearer to the cubic phase than to the tetragonal one.", "what_explains_them_in_r²SCAN+rVV10": {"volume_per_cation_site_A3": 33.69, "density_g_per_cm3": 8.449, "by_element": {"Er": {"coordination": 7.3, "bond_A": 2.314, "bader_charge_e": 2.23, "mean_born_charge_e": 3.94, "shift_against_O_pm_per_MV_per_cm": 0.75}, "Hf": {"coordination": 6.8, "bond_A": 2.137, "bader_charge_e": 2.73, "mean_born_charge_e": 5.24, "shift_against_O_pm_per_MV_per_cm": 0.91}, "Zr": {"coordination": 6.8, "bond_A": 2.156, "bader_charge_e": 2.69, "mean_born_charge_e": 5.34, "shift_against_O_pm_per_MV_per_cm": 0.84}, "O": {"coordination": 3.5, "bond_A": 2.169, "bader_charge_e": -1.37, "mean_born_charge_e": -2.64}}, "largest_shear_stress_that_the_held_shape_leaves_GPa": 0.6, "anions'_mean_tetragonal_shift_along_a_b_c_A": [0.08, 0.01, 0.07], "vacancies'_and_guest_anions'_sites": [{"what": "anion vacancy", "bonded_sites": ["Hf", "Hf", "Zr", "Zr"], "nearest_dopant_A": 4.3, "nearest_vacancy_A": 5.7}, {"what": "anion vacancy", "bonded_sites": ["Er", "Hf", "Hf", "Zr"], "nearest_dopant_A": 2.2, "nearest_vacancy_A": 5.7}, {"what": "anion vacancy", "bonded_sites": ["Er", "Hf", "Zr", "Zr"], "nearest_dopant_A": 2.2, "nearest_vacancy_A": 5.7}], "effective_polar_frequency_per_cm": 256, "ions'_part_of_the_permittivity_33": {"linear": 22.0, "between fields of ±1 MV/cm": 22.0}}}, "monoclinic (P2₁/c)": {"mean_static_permittivity": {"r²SCAN+rVV10": 17.5, "r²SCAN": 17.9, "PBEsol": 18.3, "LDA": 17.4, "HSE06": 17.3}, "static_permittivity's_principal_values": {"r²SCAN+rVV10": [15.5, 18.0, 19.0], "r²SCAN": [15.8, 18.4, 19.4], "PBEsol": [16.2, 18.8, 20.0], "LDA": [15.5, 17.9, 19.0], "HSE06": [15.4, 17.8, 18.7]}, "mean_optical_permittivity": {"r²SCAN+rVV10": 4.52, "r²SCAN": 4.49, "PBEsol": 4.88, "LDA": 4.9, "HSE06": 4.2}, "Hill_bulk_and_shear_moduli_GPa": {"r²SCAN+rVV10": [179, 86]}, "gap_eV": {"r²SCAN+rVV10": 4.07, "r²SCAN": 4.11, "PBEsol": 3.63, "LDA": 3.58, "HSE06": 5.25}, "lattice_constants_A": {"r²SCAN+rVV10": [5.322, 5.18, 5.214], "r²SCAN": [5.347, 5.199, 5.223], "PBEsol": [5.322, 5.18, 5.208], "LDA": [5.268, 5.134, 5.168], "HSE06": [5.346, 5.204, 5.214]}, "what_explains_them_in_r²SCAN+rVV10": {"angles_deg": [90.0, 90.0, 98.6], "volume_per_cation_site_A3": 35.53, "density_g_per_cm3": 8.011, "by_element": {"Er": {"coordination": 6.5, "bond_A": 2.267, "bader_charge_e": 2.2, "mean_born_charge_e": 3.86, "shift_against_O_pm_per_MV_per_cm": 0.56}, "Hf": {"coordination": 6.6, "bond_A": 2.125, "bader_charge_e": 2.72, "mean_born_charge_e": 5.12, "shift_against_O_pm_per_MV_per_cm": 0.54}, "Zr": {"coordination": 6.2, "bond_A": 2.121, "bader_charge_e": 2.66, "mean_born_charge_e": 5.11, "shift_against_O_pm_per_MV_per_cm": 0.54}, "O": {"coordination": 3.4, "bond_A": 2.143, "bader_charge_e": -1.36, "mean_born_charge_e": -2.56}}, "largest_shear_stress_that_the_held_shape_leaves_GPa": 0.9, "vacancies'_and_guest_anions'_sites": [{"what": "anion vacancy", "bonded_sites": ["Er", "Er", "Hf"], "nearest_dopant_A": 2.0, "nearest_vacancy_A": 5.5}, {"what": "anion vacancy", "bonded_sites": ["Zr", "Zr", "Zr"], "nearest_dopant_A": 3.8, "nearest_vacancy_A": 5.2}, {"what": "anion vacancy", "bonded_sites": ["Hf", "Zr", "Zr"], "nearest_dopant_A": 3.6, "nearest_vacancy_A": 5.2}], "effective_polar_frequency_per_cm": 337, "ions'_part_of_the_permittivity_33": {"linear": 13.4, "between fields of ±1 MV/cm": 13.4}}}}, "changes": {"from": "Hf0.5Zr0.5O2, stress-free", "the polar phase's mean static permittivity": {"r²SCAN+rVV10": 2.5, "r²SCAN": 2.0, "PBEsol": 2.4, "LDA": 8.6, "HSE06": 2.2, "methods_agree_on_the_sign": "yes"}, "the polar phase's e33, in C/m²": {"r²SCAN+rVV10": 0.91, "r²SCAN": 0.83, "PBEsol": 0.91, "LDA": 1.86, "HSE06": 0.86, "methods_agree_on_the_sign": "yes"}, "the polar phase's d33 with its plane clamped, in pm/V": {"r²SCAN+rVV10": 2.23, "r²SCAN": 2.01, "PBEsol": 2.32, "LDA": 4.78, "HSE06": 2.0, "methods_agree_on_the_sign": "yes"}, "the tetragonal phase's mean static permittivity": {"r²SCAN+rVV10": -31.3, "r²SCAN": -46.4, "PBEsol": -32.2, "LDA": -18.5, "HSE06": -33.7, "methods_agree_on_the_sign": "yes"}, "the monoclinic phase's mean static permittivity": {"r²SCAN+rVV10": -1.0, "r²SCAN": -0.9, "PBEsol": -1.1, "LDA": -1.1, "HSE06": -0.8, "methods_agree_on_the_sign": "yes"}}, "r²SCAN+rVV10_structure_of_the_polar_phase": {"cell_A": [[10.472, 0.0, 0.0], [0.0, 10.234, 0.0], [0.0, 0.0, 10.242]], "fractional_positions": {"Er": "0.9913 0.9977 0.0002; 0.7439 0.4922 0.7625; 0.5151 0.7596 0.7435; 0.4975 0.4944 0.4982; 0.5123 0.2533 0.2517; 0.2481 0.4926 0.7387", "Hf": "0.9844 0.9913 0.5002; 0.0156 0.7599 0.2567; 0.0023 0.4821 0.4917; 0.0097 0.2599 0.7453; 0.7334 0.7729 0.4908; 0.7365 0.2563 0.4985; 0.5059 0.7676 0.2620; 0.4890 0.4746 0.0014; 0.5095 0.2541 0.7416; 0.2658 0.9920 0.2494; 0.2337 0.7593 0.0049; 0.2347 0.7592 0.5115; 0.2336 0.2623 0.9973", "Zr": "0.0172 0.7599 0.7595; 0.9832 0.4910 0.0028; 0.0172 0.2526 0.2471; 0.7644 0.9960 0.7477; 0.7656 0.9932 0.2443; 0.7533 0.7585 0.9934; 0.7668 0.4894 0.2605; 0.7340 0.2549 0.9986; 0.4868 0.9871 0.9968; 0.4798 0.9956 0.5037; 0.2631 0.9930 0.7556; 0.2660 0.4933 0.2465; 0.2402 0.2542 0.4966", "O": "0.8673 0.8618 0.8680; 0.8832 0.8404 0.6163; 0.8652 0.8632 0.3704; 0.8867 0.8491 0.1259; 0.9019 0.6164 0.8489; 0.9129 0.6085 0.3628; 0.8136 0.5973 0.0932; 0.8651 0.3511 0.8795; 0.8858 0.3852 0.6230; 0.8756 0.3537 0.3784; 0.8842 0.3633 0.1303; 0.9309 0.0937 0.8072; 0.8194 0.0888 0.5683; 0.9380 0.0859 0.3185; 0.8159 0.0948 0.0780; 0.6273 0.8930 0.8747; 0.6309 0.8930 0.6175; 0.6145 0.8926 0.3763; 0.6334 0.8579 0.1245; 0.6024 0.6280 0.9098; 0.6539 0.6353 0.6145; 0.6653 0.6542 0.3364; 0.6050 0.3724 0.8757; 0.6346 0.3729 0.6266; 0.6331 0.3890 0.3744; 0.6331 0.4020 0.1203; 0.6811 0.1541 0.8210; 0.5690 0.1528 0.5724; 0.6889 0.1487 0.3314; 0.5736 0.1441 0.0713; 0.3648 0.8510 0.8796; 0.3768 0.8714 0.6258; 0.3630 0.8458 0.3792; 0.3874 0.8601 0.1295; 0.3585 0.6268 0.6062; 0.4295 0.5951 0.3045; 0.3485 0.6055 0.0575; 0.3689 0.3759 0.8745; 0.3818 0.3514 0.6222; 0.3601 0.3662 0.3740; 0.3765 0.3565 0.1201; 0.4300 0.0898 0.8253; 0.3155 0.0952 0.5785; 0.4263 0.0780 0.3293; 0.3151 0.0910 0.0719; 0.1243 0.8910 0.8747; 0.1291 0.8898 0.6274; 0.1171 0.8894 0.3807; 0.1382 0.8842 0.1347; 0.1669 0.6542 0.8491; 0.0798 0.6379 0.5988; 0.1744 0.6466 0.3489; 0.0756 0.6480 0.0981; 0.1028 0.3898 0.8724; 0.1323 0.3801 0.6129; 0.1174 0.3911 0.3647; 0.1379 0.4013 0.1172; 0.1807 0.1642 0.8207; 0.0641 0.1563 0.5676; 0.1845 0.1560 0.3199; 0.0732 0.1737 0.0736"}}, "notes_on_the_results": {"doubts": ["In r²SCAN+rVV10, r²SCAN, LDA and HSE06 the polar cell lies 25 to 32% of the way from the pure phase to the antipolar phase or the tetragonal phase, so its piezoelectric constants can be far from an undistorted one's.", "Of two searches for the stress-free polar phase, before any neutral vacancy was added, the less distorted cell was kept, which lay 25% of the way to another phase or variant. The other, at 38%, was 22 meV per formula unit lower in r²SCAN+rVV10.", "The methods disagree widely on the polar phase's e33, in C/m²: from -0.61 to 0.25.", "In every method the tetragonal cell has distorted with the cell's own period, and only 55 to 62% of the Hf and Zr that could have eight bonds keep them. That can halve its permittivity."]}, "run_times": ["one phase's search with PET-MAD, and its r²SCAN+rVV10 relaxations in our DFT code, 6 runs (93 atoms): 1,127 to 6,867 s each on 8 vCPUs (AMD EPYC).", "r²SCAN+rVV10 relaxations and responses to fields and strains, for 3 phases, in our DFT code (93 atoms): 3,219 s on 16 vCPUs (AMD EPYC).", "the phases relaxed again in r²SCAN, in our DFT code, with steps from PET-MAD (93 atoms): 187 s on 8 vCPUs (AMD EPYC).", "r²SCAN relaxations and responses to fields and strains, for 3 phases, in our DFT code (93 atoms): 1,927 s on 16 vCPUs (AMD EPYC).", "the phases relaxed again in PBEsol, in our DFT code, with steps from PET-MAD (93 atoms): 157 s on 8 vCPUs (AMD EPYC).", "PBEsol relaxations and responses to fields and strains, for 3 phases, in our DFT code (93 atoms): 1,270 s on 16 vCPUs (AMD EPYC).", "the phases relaxed again in LDA, in our DFT code, with steps from PET-MAD (93 atoms): 144 s on 8 vCPUs (AMD EPYC).", "LDA relaxations and responses to fields and strains, for 3 phases, in our DFT code (93 atoms): 1,310 s on 16 vCPUs (AMD EPYC).", "HSE06 relaxations and responses to fields and strains, for 3 phases, in our DFT code (93 atoms): 450 s on one H200."]}